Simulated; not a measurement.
{"formula": "Ba5Al5Sn", "space_group": "P-6m2", "property": "pair of antisites", "of": {"defect": "Al and Sn on each other's sites", "charge": 0}, "method": {"name": "r²SCAN supercell, relaxed in a fixed cell", "program": "dft", "known_error": "It wasn't checked against measurement; in our tests larger cells changed it by up to 0.52 eV, and may change it by more where the two atoms aren't neighbours or leave their sites."}, "notes": ["Two nearby atoms of unlike elements, from among Al, Ba and Sn, were exchanged in a supercell of 66 atoms that repeats every 10.5 Å, and all atoms were relaxed in the fixed cell.", "An element's sites are numbered in the order in which the structure lists them.", "The values leave out spin–orbit coupling."], "values": {"energy_to_exchange_two_nearby_atoms_eV": 1.1}, "structure": {"cell": {"a": 6.062, "c": 11.252}, "sites": [["Ba", "1a", 0, 0, 0], ["Ba", "2h", "1/3", "2/3", 0.3277], ["Ba", "2i", "2/3", "1/3", 0.2006], ["Al", "2g", 0, 0, 0.3256], ["Al", "3k", 0.8221, 0.1779, 0.5], ["Sn", "1c", "1/3", "2/3", 0]], "relaxed_in": "r²SCAN", "starting_structure": "a calculated one from the Materials Project"}, "ground_state": {"method": "r²SCAN", "program": "dft", "energy_above_hull_meV_per_atom": 0, "magnetic_order": "none"}, "notes_on_the_results": {"notes": ["The cheapest pair that stays exchanged is Al1–Sn (5.07 Å), whose exchange takes 1.10 eV.", "The mean distance to the atoms that were nearest to each site goes from 2.71 to 2.85 Å with Sn on Al1's site (3 Al) and from 3.57 to 3.57 Å with Al on Sn's site (5 Ba, which end at 3.47 to 3.70 Å).", "A learned potential (PET-OMat) gave DFT its first guesses, and found no other low minimum by pushing the atoms around this pair, leaving aside any in which it goes back. Also relaxed: Al2–Sn (6.39 Å), 0.33 eV higher; Al1–Ba1 (3.66 Å), 1.08 eV higher; Al1–Ba2 (5.24 Å) from its first guess, 2.09 eV higher; Al1–Ba2 (5.24 Å) from a pushed guess, 2.24 eV higher. Part of that comparison is only on the relaxation's coarser k-points. Al1–Ba2 (3.50 Å) doesn't count, since on relaxing one of the two atoms goes back to its own site. Al1–Ba2 (5.24 Å), which is much dearer, fails a check, so its own energy is unsure. Of the 41 atoms over 5.1 Å away, it moves 1 by more than the 0.5 Å that is allowed. The largest such move is Al's 0.64 Å, so the supercell may be too small for it, or the crystal unstable. Further pairs were relaxed only with that potential, which puts Al1–Ba3 (3.77 Å), Al2–Ba2 (3.60 Å), Ba1–Sn (3.50 Å) and 4 more higher, though it can misrank them."]}, "run_times": {"this_property": ["The learned potential PET-OMat, relaxations of a supercell with an antisite pair, 2 runs (66 atoms): 52 s (1 defect position) and 62 s (11 defect positions) on 16 vCPUs.", "r²SCAN relaxation in a fixed cell, 8 runs (66 atoms, 18 k-points): from 53 s (5 steps) to 7.3 min (21 steps) on 16 vCPUs, summing to 27 min.", "r²SCAN single point, 4 runs: from 21 s (11 atoms, 648 k-points) to 9.4 min (66 atoms, 108 k-points) on 16 vCPUs, summing to 16 min.", "r²SCAN single point (11 atoms, 108 k-points): 13 s on 4 vCPUs (Intel Xeon).", "Together these used 12 vCPU-hours.", "Its runs, timed or not, include those on the perfect crystal."]}}